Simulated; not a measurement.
{"formula": "Pd8SbP2", "space_group": "C2/m", "property": "relaxed structure and formation energy", "method": {"name": "r²SCAN", "program": "dft", "known_error": "On compounds other than oxides and halides in our tests, it missed measured formation enthalpies by 0.06 eV per atom and volumes by 1.6% on average. Its competing phases and elements may have used any of our builds. Put on one zero, their energies agreed within 0.13 meV per atom in nine of ten, but about one magnetic run in fifty ended in another state."}, "notes": ["A learned potential took the relaxation's first steps, and DFT finished it. No distortion of lower symmetry was looked for, except any that an order of spins or orbitals brings, so the crystal may be unstable against one.", "The values with spin–orbit coupling rest on a further run, with no atom moved. All the others leave it out.", "The hull is built from a list of measured and predicted phases of these elements, in the same method. Most of those were relaxed by a learned potential and then loosely by DFT, which in a few left the potential's cell as it was.", "In our tests the cohesive energies of 22 transition metals missed by 0.4 eV per atom on average, and a compound carries its elements' errors in proportion.", "The states at the Fermi level are averaged over about 0.1 eV.", "A label such as Pd1 counts that element's sites, in the structure's order."], "structure": {"cell": {"a": 14.658, "b": 4.014, "c": 6.238, "beta": 113.79}, "sites": [["Pd", "4i", 0.0948, 0, 0.481], ["Pd", "4i", 0.1818, 0, 0.9757], ["Pd", "4i", 0.3091, 0, 0.6834], ["Pd", "4i", 0.4602, 0, 0.2361], ["Sb", "2a", 0, 0, 0], ["P", "4i", 0.3194, 0, 0.3228]], "relaxed_in": "r²SCAN", "before_relaxation": {"source": "a calculated one from the Alexandria database", "space_group": "C2/m", "cell": {"a": 14.722, "b": 4.028, "c": 6.289, "beta": 113.32}, "sites": [["Pd", "4i", 0.0954, 0, 0.4814], ["Pd", "4i", 0.1812, 0, 0.974], ["Pd", "4i", 0.3089, 0, 0.6857], ["Pd", "4i", 0.4608, 0, 0.2385], ["Sb", "2a", 0, 0, 0], ["P", "4i", 0.3178, 0, 0.3217]]}}, "values": {"formation_energy_eV_per_atom": -0.466, "energy_above_hull_meV_per_atom": 26, "cohesive_energy_eV_per_atom": 4.3, "band_gap_eV": 0.0, "states_at_fermi_level_per_eV_per_atom": 0.32, "unenhanced_sommerfeld_coefficient_mJ_per_K2_per_mol_of_atoms": 0.75, "density_g_per_cm3": 10.24, "volume_Å3_per_atom": 15.26, "magnetic_order": "none", "formation_energy_with_spin_orbit_eV_per_atom": -0.461, "band_gap_with_spin_orbit_eV": 0.0, "states_at_fermi_level_with_spin_orbit_per_eV_per_atom": 0.32, "dimensions_of_bonding": 3, "is_polar": false, "nearest_neighbours_Å": {"Pd–P": 2.29, "Pd–Sb": 2.69}, "neighbours": {"Pd1": "2 P at 2.42 Å (112° apart), 1 Sb at 2.75 Å and 9 Pd at 2.80 to 2.99 Å", "Pd2": "3 P (1 at 2.29 and 2 at 2.73 Å), 1 Sb at 2.73 Å and 7 Pd at 2.76 to 2.89 Å", "Pd3": "3 P (1 at 2.31 and 2 at 2.74 Å), 10 Pd at 2.87 to 3.26 Å and 2 Sb at 3.36 Å", "Pd4": "1 P at 2.33 Å, 2 Sb at 2.69 Å and 7 Pd at 2.80 to 3.02 Å", "Sb": "12 Pd (8 at 2.69 to 2.75 and 4 at 3.36 Å)", "P": "9 Pd (5 at 2.29 to 2.42 and 4 at 2.73 to 2.74 Å)"}, "lowest_mixture_of_other_formulas": [{"formula": "Pd3P", "space_group": "Pnma", "share_of_atoms": 0.727, "formation_energy_eV_per_atom": -0.509, "structure_is_from": "the Materials Project"}, {"formula": "Pd2Sb", "space_group": "Cmc2_1", "share_of_atoms": 0.273, "formation_energy_eV_per_atom": -0.446, "structure_is_from": "the Materials Project"}], "energy_above_that_mixture_meV_per_atom": 26}, "notes_on_the_results": {"notes": ["Through its 2 P, Pd1 shares edges with 2 Pd, and corners with 12 Pd (Pd–P–Pd 74 to 146°). Through their 3 P, Pd2 and Pd3 each share edges with 4 Pd, and corners with 16 Pd (Pd–P–Pd 67 to 146°). Through its 1 P, Pd4 shares corners with 8 Pd (Pd–P–Pd 67 to 132°). That count leaves out Sb.", "The formation energy is relative to fcc Pd (ferromagnetic in r²SCAN, unlike the real metal; the moments lower that metal by about 10 meV per Pd atom), rhombohedral Sb and black P (measured enthalpies usually start from red P or else from white P, which lies higher).", "Another structure of this formula, one from Alexandria in space group C2/m too but with its atoms arranged differently, lies 20 meV per atom below the crystal. That structure has a formation energy of −0.486 eV per atom and 15.4 Å³ per atom, and is listed with 11 atoms in its primitive cell. On its own mesh of k-points, that structure's gap is zero in r²SCAN.", "No lower state came from starting with parallel spins."]}, "run_times": {"relaxation_and_ground_state": ["The learned potential PET-MAD, first guess at the structure, which DFT may not use (11 atoms): 14 s on 4 vCPUs (AMD EPYC).", "r²SCAN single point, 2 runs (11 atoms): 20 s (60 k-points, spin-polarised) and 20 s (192 k-points, light settings) on 4 vCPUs (Intel Xeon).", "r²SCAN single point, 3 runs (11 atoms): from 7 s (512 k-points) to 14 s (192 k-points, spin-polarised, light settings) on 16 vCPUs, summing to 30 s.", "r²SCAN relaxation, 2 runs (11 atoms): 13 s (243 k-points, 6 steps) and 19 s (512 k-points, 5 steps) on 16 vCPUs (AMD EPYC).", "r²SCAN single point with band energies (11 atoms, 300 k-points, bands at 372 k-points): 12 s on 16 vCPUs (AMD EPYC).", "r²SCAN single point with density of states (11 atoms, 135 k-points, 1,080-point k-mesh for the density of states): 17 s on 16 vCPUs (Intel Xeon).", "r²SCAN+SOC single point with density of states (11 atoms, 135 k-points, 1,080-point k-mesh for the density of states): 34 s on 16 vCPUs (AMD EPYC).", "Together these used 37 vCPU-minutes."]}}